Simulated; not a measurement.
{"material": "amorphous La₂Si₂O₇", "defect": "Hf in place of La", "method": "These results are calculated by density functional theory, in the hybrid HSE06 unless a key names another functional. The film is modelled by 6 periodic cells, with no surface, which were chosen from 8 for a low energy, a wide gap and few dangling bonds. First the learned potential PET-MAD-S 1.6 quenched them from the melt at about 70 K/ps, with springs to keep hot anions from pairing. r²SCAN then aged each by keeping whichever of over 100 local disturbances lowered it, and r²SCAN+rVV10 relaxed it to zero stress. Plain r²SCAN then relaxed its atoms once more. Each site is a random La atom of a cell. The film only relaxes about the defect, and isn't melted or annealed with it, so an impurity that was there during growth may be bonded otherwise. Our plane-wave PAW DFT code relaxed each charge at fixed volume and spin, first in r²SCAN (500 eV) from distorted starts and from the neighbouring charges' structures, and then in HSE06 (450 eV) from the best of those, at Γ. Spin–orbit coupling and zero-point motion are left out. Charged cells have Kumagai and Oba's correction, and vertical levels that of Gake et al., both in our own code, with the film's dielectric constants from perturbation theory in r²SCAN, at Γ in one to three of its cells.", "known_error": "In our tests, mostly on vacancies, H and main-group guests in oxides and nitrides, a site's thermodynamic level in HSE06 moved by 0.05 eV in VASP at the same structures (root mean square), by 0.2 in a cell four times as large, and by 0.2 with 60% more starts, which moved a mean of six sites by 0.1. Most hardly moved, and a few by 1 eV or more. Those starts moved HSE06's vertical levels by 0.4 eV, and formation energies in both HSE06 and r²SCAN by 0.2, apart from two sites in Si₃N₄. Where we compared them, HSE06's gaps of such cells lay from about 1.5 eV under measured ones (SiO₂ and AlN) to about 1 over (Nb₂O₅), so whether a level near an edge is in a real film's gap isn't settled.", "check_against_measurements": "In HSE06, eleven vertical levels in amorphous oxides were 0.9 eV from measured absorption, photoemission and detrapping energies (root mean square), which misses our bar of 0.6, though an absorption also has the attraction that these leave out. The error in a change was 1.2 eV, against 2.1 for predicting none. HSE06's thermodynamic levels in two silicate glasses failed against redox potentials in melts: under 80% of pairs were in order, and changes were worse than predicting none. A melt compensates each charge and these cells don't, and the errors follow the defect's charge, by about 1 eV for each unit.", "definitions": "A level is the Fermi level at which two relaxed charges are equal in energy, whatever barrier lies between them. A vertical level keeps the atoms of its first charge, and has no attraction between electron and hole. Each method's edges are its own highest filled and lowest empty levels of the same cell with nothing added. They can be tail states, and they and the film's own traps can lie on the miscoordinated atoms that a fast quench leaves. U is the level at which a charge gains an electron less that at which it loses one. It is given only at sites where every carrier is on or beside the defect, and the spin on the Hf changes in both steps with no bond between anions made or broken, so its mean needn't be the difference of the mean levels. A carrier counts as spread if under about half of it lies in a sphere of 15 atoms' volume. So small a cell can't hold a shallow, hydrogen-like state. A state with no unpaired electron is spin-restricted. Each method has its own state of each charge, which is the lowest that it found, except that one with a spread carrier has to be 0.7 eV lower to count, and one with a carrier trapped elsewhere 0.5 eV. Charges that weren't tried can be lower, as the film itself can trap further carriers. A bond is any contact within 0.45 Å of the covalent radii's sum that no third atom bridges at over 80°. Formation energies have the Fermi level at the method's own valence edge, and exchange atoms with hcp Hf and double hcp La. They leave out what the glass itself gained, where undoing the defect shows a gain. If the Hf held all the change, its formal valence would be the charge plus 3. An atom's spin or share is that in its Voronoi cell.", "charges_tried": ["+1", "0", "−1"], "site": "5 of 6", "place_angstrom": [10.41, 7.96, 0.88], "bonds_of_the_La_that_was_there_in_r2scan": "O at 2.28, O at 2.38, O at 2.45, O at 2.63, O at 2.78, O at 2.83, O at 2.84, O at 2.85 Å", "the_host_cells_atoms_by_number_of_bonds_in_r2scan": {"La": {"7": 4, "8": 13, "9": 3}, "O": {"2": 2, "3": 37, "4": 31}, "Si": {"4": 20}}, "structure_before_relaxing_made_from_the_r2scan_host": {"lattice_angstrom": [[11.786, 0.058, 0.11], [0.051, 11.281, -0.24], [0.107, -0.241, 11.636]], "positions_angstrom": {"La1": [4.78, 4.21, 3.66], "La2": [4.64, 8.33, 8.77], "La3": [4.33, 10.48, 3.99], "La4": [0.31, 7.92, 4.21], "La5": [5.18, 3.74, 9.41], "La6": [7.48, 11.22, 8.01], "La7": [5.59, -0.11, 11.48], "La8": [0.71, 4.44, 2.29], "La9": [8.58, 6.7, 8.09], "La10": [9.68, 0.58, 11.57], "La11": [11.52, 8.8, 8.54], "La12": [2.45, 5.19, 6.98], "La13": [11.77, 4.0, 9.86], "La14": [6.3, 6.34, 0.72], "La15": [2.99, 0.35, 8.51], "La16": [12.07, 11.17, 2.31], "La17": [8.87, 5.41, 3.88], "La18": [8.49, 3.2, 6.7], "La19": [7.99, 10.57, 2.6], "O20": [4.79, 10.36, 1.65], "O21": [6.49, 4.02, 1.76], "O22": [2.78, 7.4, 10.29], "O23": [6.23, 8.9, 3.96], "O24": [8.56, 5.87, 1.37], "O25": [8.06, 9.65, 6.59], "O26": [0.55, 6.13, 5.84], "O27": [2.44, 9.76, 0.33], "O28": [11.92, 0.78, 7.49], "O29": [6.97, 8.13, 9.32], "O30": [4.5, 5.45, 10.89], "O31": [4.48, 1.74, 5.13], "O32": [2.77, 1.44, 0.52], "O33": [9.53, 3.14, 4.54], "O34": [11.97, 8.89, 2.26], "O35": [10.41, 8.49, 6.34], "O36": [2.8, 3.29, 2.46], "O37": [3.59, 2.59, 7.53], "O38": [2.21, 9.66, 9.34], "O39": [0.2, 4.15, 7.41], "O40": [1.77, 1.69, 9.85], "O41": [11.02, 6.5, 8.27], "O42": [6.56, 6.21, 3.85], "O43": [0.2, 0.73, 0.2], "O44": [4.75, 5.94, 8.18], "O45": [3.5, 8.15, 1.96], "O46": [9.35, 1.18, 7.39], "O47": [9.44, 8.17, 9.94], "O48": [12.16, 8.43, 10.85], "O49": [7.64, 8.42, 0.37], "O50": [4.57, 5.13, 5.78], "O51": [6.71, 3.13, 4.75], "O52": [9.6, 1.11, 2.65], "O53": [2.24, 4.91, 9.64], "O54": [4.41, 5.82, 2.05], "O55": [9.76, 5.34, 6.28], "O56": [11.77, 2.39, 3.24], "O57": [9.77, 10.25, 0.97], "O58": [2.67, 7.62, 7.2], "O59": [8.24, 7.52, 5.2], "O60": [10.84, 5.45, 0.23], "O61": [4.05, 9.81, 6.74], "O62": [7.81, 10.37, 10.43], "O63": [10.66, 1.94, 9.59], "O64": [0.79, 3.28, 0.23], "O65": [5.9, 7.36, 6.23], "O66": [2.18, 6.11, 0.66], "O67": [10.77, 6.39, 3.15], "O68": [6.58, 1.52, 6.77], "O69": [6.47, 0.42, 4.32], "O70": [4.89, 1.89, 2.09], "O71": [7.13, 4.95, 10.31], "O72": [6.96, 5.07, 7.14], "O73": [2.68, 8.84, 4.7], "O74": [7.47, 2.58, 9.24], "O75": [2.68, 0.6, 3.01], "O76": [1.42, 9.88, 6.72], "O77": [2.5, 3.5, 5.28], "O78": [9.9, 3.74, 2.1], "O79": [10.26, 10.76, 8.91], "O80": [7.21, 1.38, 1.05], "O81": [5.1, -0.34, 9.29], "O82": [2.03, 6.26, 3.23], "O83": [5.51, 2.39, 11.3], "O84": [0.24, 10.82, 4.57], "O85": [9.04, 3.42, 11.34], "O86": [2.29, 0.83, 6.03], "O87": [9.29, 4.47, 8.9], "O88": [9.38, 9.58, 4.1], "O89": [4.91, 8.66, 11.22], "Si90": [6.12, 2.6, 1.15], "Si91": [6.63, 7.56, 4.73], "Si92": [2.94, 5.83, 10.77], "Si93": [0.93, 11.26, 5.9], "Si94": [3.02, 6.6, 2.03], "Si95": [10.56, 0.88, 8.4], "Si96": [10.17, 2.49, 3.23], "Si97": [5.58, 5.83, 6.78], "Si98": [6.15, 1.7, 5.23], "Si99": [3.16, 2.26, 5.98], "Si100": [2.76, 8.93, 6.3], "Si101": [3.22, 1.8, 2.07], "Si102": [3.91, 9.25, 0.87], "Si103": [1.92, 8.78, 10.65], "Si104": [1.44, 1.59, 11.42], "Si105": [9.08, 8.95, 5.56], "Si106": [8.24, 3.81, 9.94], "Si107": [8.0, 8.72, 10.49], "Si108": [11.24, 5.53, 6.93], "Si109": [9.53, 4.71, 0.82], "Hf110": [10.41, 7.96, 0.88]}}, "gap_in_hse06_ev": 5.53, "gap_in_r2scan_ev": 4.51, "levels": [{"charges": "+1/0", "above_valence_edge_in_hse06_ev": 4.41, "below_conduction_edge_in_hse06_ev": 1.12, "above_valence_edge_in_r2scan_ev": 3.56}, {"charges": "0/−1", "above_valence_edge_in_hse06_ev": 4.0, "below_conduction_edge_in_hse06_ev": 1.53, "above_valence_edge_in_r2scan_ev": 3.43}, {"charges": "+1/−1", "above_valence_edge_in_hse06_ev": 4.21, "below_conduction_edge_in_hse06_ev": 1.32, "above_valence_edge_in_r2scan_ev": 3.5}], "vertical_levels": [{"from_charge": "0", "to_charge": "+1", "above_valence_edge_in_hse06_ev": 2.75, "below_conduction_edge_in_hse06_ev": 2.78}, {"from_charge": "−1", "to_charge": "0", "above_valence_edge_in_hse06_ev": 1.65, "below_conduction_edge_in_hse06_ev": 3.88}], "u_by_charge_in_hse06_ev": {"0": -0.41}, "states_in_hse06": [{"charge": "+1", "unpaired_electrons": 0, "lowest_of_the_charges_tried_at_fermi_levels": "below 4.21 eV", "formation_energy_in_r2scan_ev": -1.59, "correction_included_in_hse06_ev": 0.17, "bonds_of_the_added_Hf": "O at 2.00, O at 2.02, O at 2.08, O at 2.13, O at 2.22, O at 2.29 Å", "unpaired_electrons_tried_in_either_method": [0], "starts": {"HSE06": 1, "r²SCAN": 12}, "largest_force_ev_per_angstrom": 0.014, "relaxed_positions_of_atoms_that_moved_over_0.15_angstrom": {"La1": [5.37, 4.2, 3.5], "La2": [4.74, 7.98, 9.05], "La3": [4.15, 9.97, 4.0], "La4": [0.29, 8.3, 4.01], "La5": [4.8, 3.71, 9.34], "La6": [7.67, 11.2, 8.2], "La7": [5.79, -0.44, 11.67], "La8": [1.17, 4.21, 1.97], "La9": [8.11, 6.41, 8.28], "La10": [9.77, 0.95, 11.36], "La11": [11.43, 8.94, 8.26], "La12": [2.1, 5.52, 5.89], "La13": [11.7, 4.35, 9.66], "La14": [6.41, 6.45, 0.31], "La15": [3.28, 0.06, 8.6], "La16": [12.44, 11.51, 2.18], "La17": [9.29, 5.79, 3.86], "La18": [8.4, 3.15, 6.43], "La19": [7.92, 11.46, 2.93], "O20": [4.42, 10.37, 1.66], "O21": [6.2, 4.06, 1.27], "O22": [2.58, 7.34, 10.29], "O23": [5.77, 8.4, 4.25], "O24": [8.44, 5.72, 1.46], "O25": [8.39, 9.25, 7.23], "O26": [-0.27, 6.24, 5.23], "O27": [2.34, 9.72, 0.18], "O28": [11.93, 0.96, 7.15], "O29": [6.72, 7.29, 9.71], "O30": [4.52, 5.63, 10.74], "O31": [4.54, 2.22, 5.24], "O32": [2.26, 1.84, 1.08], "O33": [9.57, 3.37, 4.32], "O34": [12.0, 9.25, 2.01], "O35": [10.61, 8.93, 5.93], "O36": [3.18, 3.4, 2.84], "O37": [3.74, 2.3, 7.72], "O38": [1.86, 9.62, 9.27], "O39": [0.13, 4.72, 7.25], "O40": [2.37, 1.45, 10.09], "O41": [10.5, 6.83, 8.01], "O42": [6.95, 5.93, 4.19], "O43": [0.19, 0.75, 0.02], "O44": [4.28, 5.84, 7.91], "O45": [3.12, 8.24, 2.17], "O46": [9.37, 1.35, 7.34], "O47": [8.91, 7.84, 11.59], "O48": [11.96, 8.32, 10.84], "O49": [7.23, 9.85, 1.26], "O50": [4.5, 5.26, 5.41], "O51": [6.98, 2.41, 4.52], "O52": [9.79, 1.47, 2.33], "O53": [2.25, 4.72, 9.95], "O54": [4.66, 6.12, 2.2], "O55": [9.35, 5.33, 6.29], "O56": [11.94, 2.54, 3.27], "O58": [1.65, 7.51, 7.29], "O59": [8.3, 7.86, 5.04], "O60": [10.81, 6.0, 0.15], "O61": [3.85, 9.22, 7.09], "O62": [8.13, 10.33, 10.54], "O63": [11.06, 2.14, 9.37], "O64": [0.58, 3.33, -0.12], "O65": [6.25, 6.99, 6.5], "O66": [2.39, 6.09, 0.8], "O67": [10.59, 7.21, 2.65], "O68": [6.53, 1.39, 6.91], "O69": [5.91, 0.06, 4.64], "O70": [4.92, 1.8, 1.87], "O71": [7.08, 4.5, 10.2], "O72": [6.45, 4.52, 7.27], "O73": [2.53, 8.38, 4.98], "O74": [8.12, 1.98, 9.8], "O75": [2.82, 0.69, 3.26], "O77": [2.17, 3.32, 5.76], "O78": [10.4, 4.15, 2.04], "O79": [10.38, 11.0, 8.81], "O80": [7.24, 1.52, 0.96], "O81": [5.3, -0.81, 9.43], "O82": [2.1, 6.08, 3.32], "O83": [5.39, 2.07, 10.99], "O84": [0.61, 10.84, 4.38], "O85": [9.41, 3.63, 11.31], "O86": [2.58, 0.68, 6.1], "O87": [9.19, 4.26, 8.77], "O88": [8.78, 10.43, 4.73], "O89": [4.84, 8.32, 11.53], "Si90": [6.0, 2.57, 0.78], "Si91": [6.72, 7.36, 4.93], "Si93": [1.1, 11.32, 5.8], "Si94": [3.15, 6.6, 2.22], "Si95": [10.69, 1.09, 8.22], "Si96": [10.36, 2.79, 3.07], "Si97": [5.35, 5.58, 6.72], "Si98": [5.98, 1.47, 5.4], "Si99": [3.21, 2.24, 6.2], "Si100": [2.44, 8.69, 6.56], "Si101": [3.34, 1.87, 2.33], "Si102": [3.68, 9.16, 0.94], "Si103": [1.71, 8.72, 10.56], "Si105": [9.03, 9.21, 5.73], "Si106": [8.37, 3.55, 9.98], "Si107": [8.51, 9.38, 11.81], "Si108": [10.84, 5.81, 6.75], "Si109": [9.69, 5.02, 0.8], "Hf110": [10.71, 8.16, 0.89]}}, {"charge": "0", "unpaired_electrons": 1, "carriers": "on or beside the defect", "formation_energy_in_r2scan_ev": 1.97, "bonds_of_the_added_Hf": "O at 2.02, O at 2.06, O at 2.13, O at 2.22, O at 2.35, O at 2.53 Å", "atoms_with_most_spin": [{"atom": "Hf110", "spin": 0.38}, {"atom": "La19", "spin": 0.14, "from_the_added_atom_angstrom": 4.1, "bonds": "O at 2.34, O at 2.35, O at 2.46, O at 2.57, O at 2.62 Å"}], "unpaired_electrons_tried_in_either_method": [1], "starts": {"HSE06": 2, "r²SCAN": 21}, "largest_force_ev_per_angstrom": 0.02, "relaxed_positions_of_atoms_that_moved_over_0.15_angstrom": {"La1": [5.28, 4.21, 3.43], "La2": [4.61, 7.98, 9.11], "La3": [4.29, 10.27, 4.04], "La4": [0.43, 8.14, 4.07], "La5": [4.84, 3.74, 9.37], "La6": [7.85, 11.14, 8.01], "La7": [5.82, -0.52, 11.67], "La8": [0.87, 4.44, 2.13], "La9": [8.18, 6.48, 8.43], "La10": [9.6, 0.88, 11.43], "La11": [11.45, 8.84, 8.37], "La12": [2.18, 5.38, 6.04], "La13": [11.74, 4.26, 9.74], "La14": [6.39, 6.55, 0.35], "La15": [3.2, 0.07, 8.72], "La16": [12.42, 11.45, 2.24], "La17": [9.31, 5.74, 3.89], "La18": [8.4, 3.19, 6.52], "La19": [8.28, 10.6, 2.97], "O20": [4.41, 10.36, 1.71], "O21": [6.26, 4.04, 1.28], "O22": [2.48, 7.29, 10.42], "O23": [5.97, 8.61, 4.28], "O25": [8.62, 8.88, 7.51], "O26": [-0.18, 6.1, 5.29], "O27": [2.21, 9.7, 0.34], "O28": [12.02, 1.03, 7.26], "O29": [6.62, 7.31, 9.76], "O30": [4.5, 5.64, 10.81], "O32": [2.34, 1.51, 0.94], "O33": [9.65, 3.35, 4.45], "O34": [11.71, 9.17, 2.19], "O35": [10.72, 8.75, 5.98], "O36": [3.0, 3.43, 2.65], "O37": [3.89, 2.22, 7.71], "O38": [1.83, 9.53, 9.39], "O39": [0.17, 4.55, 7.28], "O40": [2.04, 1.48, 10.0], "O41": [10.66, 6.69, 8.12], "O42": [6.94, 6.01, 4.09], "O43": [0.02, 0.83, 0.16], "O44": [4.25, 5.84, 7.88], "O45": [3.07, 8.24, 2.25], "O46": [9.46, 1.37, 7.35], "O47": [9.13, 7.75, 11.18], "O48": [11.88, 8.3, 11.0], "O49": [7.19, 9.38, 0.98], "O50": [4.56, 5.17, 5.45], "O51": [6.89, 2.83, 4.64], "O53": [2.27, 4.7, 9.99], "O54": [4.7, 6.19, 2.2], "O55": [9.38, 5.36, 6.36], "O57": [9.63, 10.19, 0.76], "O58": [1.73, 7.51, 7.15], "O59": [8.38, 7.77, 5.12], "O60": [10.8, 5.75, 0.14], "O61": [3.86, 9.27, 7.17], "O62": [8.1, 10.28, 10.4], "O63": [10.98, 2.09, 9.5], "O64": [0.66, 3.37, 0.07], "O65": [6.24, 7.0, 6.46], "O66": [2.38, 6.04, 0.91], "O67": [11.12, 6.64, 2.61], "O68": [6.7, 1.23, 6.7], "O69": [6.31, 0.23, 4.21], "O70": [4.88, 1.87, 1.91], "O71": [7.05, 4.52, 10.22], "O72": [6.47, 4.57, 7.39], "O73": [2.63, 8.72, 4.93], "O74": [7.99, 1.97, 9.66], "O75": [2.78, 0.75, 3.27], "O76": [1.34, 9.98, 6.83], "O77": [2.35, 3.2, 5.71], "O78": [10.12, 3.92, 2.06], "O79": [10.39, 10.95, 8.75], "O80": [7.19, 1.47, 0.84], "O81": [5.14, -0.86, 9.55], "O82": [2.23, 6.1, 3.49], "O83": [5.28, 2.11, 11.01], "O84": [0.53, 10.87, 4.47], "O85": [9.24, 3.5, 11.35], "O86": [2.6, 0.57, 6.15], "O87": [9.2, 4.26, 8.84], "O88": [8.69, 10.36, 5.26], "O89": [4.7, 8.32, 11.56], "Si90": [5.96, 2.55, 0.78], "Si91": [6.76, 7.39, 4.91], "Si92": [2.91, 5.79, 10.94], "Si93": [1.09, 11.31, 5.88], "Si94": [3.17, 6.61, 2.29], "Si95": [10.74, 1.08, 8.28], "Si96": [10.25, 2.62, 3.17], "Si97": [5.39, 5.59, 6.75], "Si98": [6.18, 1.5, 5.19], "Si99": [3.33, 2.08, 6.19], "Si100": [2.48, 8.78, 6.53], "Si101": [3.26, 1.89, 2.24], "Si102": [3.61, 9.17, 1.02], "Si103": [1.63, 8.67, 10.72], "Si105": [9.13, 8.99, 5.96], "Si106": [8.29, 3.52, 9.96], "Si107": [8.54, 9.2, 11.57], "Si108": [10.91, 5.7, 6.82], "Si109": [9.6, 4.88, 0.8], "Hf110": [10.64, 7.9, 1.05]}}, {"charge": "−1", "unpaired_electrons": 0, "carriers": "on or beside the defect", "lowest_of_the_charges_tried_at_fermi_levels": "above 4.21 eV", "formation_energy_in_r2scan_ev": 5.4, "correction_included_in_hse06_ev": 0.01, "bonds_of_the_added_Hf": "O at 2.05, O at 2.06, O at 2.09, O at 2.19, O at 2.20, O at 2.38 Å", "unpaired_electrons_tried_in_either_method": [0, 2], "starts": {"HSE06": 1, "r²SCAN": 31}, "largest_force_ev_per_angstrom": 0.037, "relaxed_positions_of_atoms_that_moved_over_0.15_angstrom": {"La1": [5.34, 4.26, 3.41], "La2": [4.61, 7.98, 9.14], "La4": [0.46, 8.16, 4.05], "La5": [4.83, 3.77, 9.33], "La6": [7.98, 11.18, 7.96], "La7": [5.9, -0.51, 11.73], "La8": [0.89, 4.43, 2.14], "La9": [8.19, 6.47, 8.41], "La10": [9.57, 0.97, 11.47], "La12": [2.2, 5.37, 6.01], "La13": [11.72, 4.33, 9.73], "La14": [6.43, 6.58, 0.32], "La15": [3.2, 0.05, 8.78], "La16": [12.42, 11.49, 2.26], "La17": [9.35, 5.97, 3.84], "La18": [8.43, 3.25, 6.43], "La19": [8.35, 10.29, 3.12], "O20": [4.43, 10.36, 1.74], "O21": [6.14, 4.11, 1.19], "O22": [2.49, 7.3, 10.47], "O23": [6.06, 8.68, 4.28], "O24": [8.48, 5.76, 1.47], "O25": [8.79, 8.82, 7.73], "O26": [-0.13, 6.13, 5.3], "O27": [2.26, 9.73, 0.33], "O28": [12.1, 1.08, 7.27], "O29": [6.62, 7.29, 9.73], "O30": [4.52, 5.66, 10.79], "O32": [2.28, 1.6, 0.98], "O33": [9.6, 3.41, 4.36], "O34": [11.77, 9.23, 2.17], "O35": [10.74, 8.73, 5.99], "O36": [3.07, 3.46, 2.69], "O37": [3.93, 2.16, 7.72], "O38": [1.78, 9.52, 9.42], "O39": [0.19, 4.52, 7.24], "O40": [2.03, 1.47, 10.03], "O41": [10.73, 6.64, 8.15], "O42": [6.95, 6.06, 4.15], "O43": [-0.01, 0.85, 0.17], "O44": [4.22, 5.8, 7.86], "O45": [3.04, 8.24, 2.24], "O46": [9.55, 1.47, 7.32], "O47": [9.07, 7.78, 11.33], "O48": [11.88, 8.28, 11.08], "O49": [7.25, 9.53, 1.06], "O50": [4.57, 5.17, 5.42], "O51": [6.87, 2.84, 4.61], "O53": [2.27, 4.72, 10.0], "O54": [4.74, 6.26, 2.21], "O55": [9.42, 5.4, 6.33], "O57": [9.33, 8.22, 2.78], "O58": [1.77, 7.5, 7.14], "O59": [8.34, 7.76, 5.36], "O60": [10.72, 5.77, 0.1], "O61": [3.86, 9.28, 7.2], "O62": [8.19, 10.35, 10.47], "O63": [11.02, 2.14, 9.5], "O64": [0.62, 3.4, 0.03], "O65": [6.12, 7.07, 6.49], "O66": [2.43, 6.0, 0.93], "O67": [11.34, 6.52, 2.56], "O68": [6.78, 1.28, 6.69], "O69": [6.39, 0.2, 4.22], "O70": [4.87, 1.87, 1.83], "O71": [7.05, 4.52, 10.16], "O72": [6.5, 4.63, 7.34], "O73": [2.65, 8.77, 4.93], "O74": [8.0, 1.97, 9.6], "O75": [2.81, 0.77, 3.27], "O76": [1.33, 9.98, 6.85], "O77": [2.42, 3.17, 5.73], "O78": [10.16, 3.84, 1.95], "O79": [10.44, 11.0, 8.69], "O80": [7.19, 1.61, 0.74], "O81": [5.07, -0.92, 9.66], "O82": [2.28, 6.1, 3.52], "O83": [5.22, 2.14, 10.94], "O84": [0.52, 10.88, 4.5], "O85": [9.22, 3.51, 11.29], "O86": [2.63, 0.54, 6.15], "O87": [9.2, 4.27, 8.79], "O88": [8.61, 10.34, 5.59], "O89": [4.75, 8.29, 11.61], "Si90": [5.91, 2.61, 0.7], "Si91": [6.75, 7.44, 4.98], "Si92": [2.93, 5.8, 10.96], "Si93": [1.11, 11.31, 5.9], "Si94": [3.2, 6.61, 2.3], "Si95": [10.8, 1.15, 8.27], "Si96": [10.24, 2.61, 3.13], "Si97": [5.37, 5.61, 6.74], "Si98": [6.24, 1.48, 5.18], "Si99": [3.38, 2.03, 6.21], "Si100": [2.49, 8.79, 6.54], "Si101": [3.27, 1.92, 2.24], "Si102": [3.64, 9.17, 1.04], "Si103": [1.61, 8.67, 10.76], "Si104": [1.28, 1.66, 11.41], "Si105": [9.16, 8.95, 6.14], "Si106": [8.29, 3.52, 9.9], "Si107": [8.71, 9.34, 11.72], "Si108": [10.95, 5.71, 6.8], "Hf110": [10.58, 7.89, 1.17]}}]}